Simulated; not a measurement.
{"formula": "CsC3ON3", "space_group": "P2_1/c", "property": "relaxed structure and formation energy", "method": {"name": "r²SCAN", "program": "dft", "known_error": "On compounds other than oxides and halides in our tests, it missed measured formation enthalpies by 0.06 eV per atom and volumes by 1.6% on average. Its competing phases and elements may have used one too. Put on one zero, their energies agreed within 0.13 meV per atom in nine of ten, but about one magnetic run in fifty ended in another state."}, "notes": ["A learned potential took the relaxation's first steps, and DFT finished it. No distortion of lower symmetry was looked for, except any that an order of spins or orbitals brings, so the crystal may be unstable against one.", "The hull is built from a list of measured and predicted phases of these elements, in the same method. Most of those were relaxed by a learned potential and then loosely by DFT, which in a few left the potential's cell as it was.", "A label such as C1 counts that element's sites, in the structure's order.", "The formation energy is relative to bcc Cs, graphite, O₂ molecules and N₂ molecules.", "Our list of phases has no other structure of this formula, so none was compared.", "The gap in r²SCAN is typically 20 to 30% too narrow, by our tests."], "structure": {"cell": {"a": 7.933, "b": 12.734, "c": 5.672, "beta": 94.73}, "sites": [["Cs", "4e", 0.21, 0.1092, 0.3691], ["C", "4e", 0.1449, 0.6457, 0.5937], ["C", "4e", 0.285, 0.6312, 0.461], ["C", "4e", 0.4505, 0.6527, 0.5579], ["O", "4e", 0.3777, 0.5845, 0.1157], ["N", "4e", 0.0259, 0.6557, 0.6978], ["N", "4e", 0.2531, 0.5952, 0.236], ["N", "4e", 0.4087, 0.1668, 0.8781]], "relaxed_in": "r²SCAN", "before_relaxation": {"source": "a measured one from the Crystallography Open Database", "space_group": "P2_1/c", "cell": {"a": 7.816, "b": 13.137, "c": 5.65, "beta": 94.38}, "sites": [["Cs", "4e", 0.2229, 0.1074, 0.3661], ["C", "4e", 0.1301, 0.648, 0.6006], ["C", "4e", 0.2729, 0.6311, 0.4703], ["C", "4e", 0.4401, 0.6553, 0.5632], ["O", "4e", 0.3684, 0.5801, 0.1297], ["N", "4e", 0.0116, 0.661, 0.702], ["N", "4e", 0.2424, 0.5908, 0.2511], ["N", "4e", 0.4221, 0.1733, 0.8698]]}}, "values": {"formation_energy_eV_per_atom": -0.026, "energy_above_hull_meV_per_atom": 528, "cohesive_energy_eV_per_atom": 5.12, "band_gap_eV": 2.35, "gap_is_direct": false, "least_direct_gap_eV": 2.43, "density_g_per_cm3": 2.64, "volume_Å3_per_atom": 17.85, "magnetic_order": "none", "dimensions_of_bonding": 3, "is_polar": false, "nearest_neighbours_Å": {"C–N": 1.16, "O–N": 1.25, "Cs–O": 3.08}, "neighbours": {"Cs": "2 O at 3.08 and 3.28 Å, 9 N at 3.26 to 3.77 Å and 4 C at 3.62 to 3.91 Å [2 more C at 4.05 to 4.08 Å]", "C1": "1 N at 1.16 Å, 1 C at 1.40 Å (N–C–C 178°) and 2 Cs at 3.62 and 3.72 Å", "C2": "1 N at 1.36 Å and 2 C at 1.40 and 1.41 Å", "C3": "1 N at 1.16 Å and 1 C at 1.41 Å (N–C–C 175°)", "O": "1 N at 1.25 Å and 2 Cs at 3.08 and 3.28 Å", "N1": "1 C at 1.16 Å and 4 Cs at 3.26 to 3.77 Å", "N2": "1 O at 1.25 Å, 1 C at 1.36 Å (O–N–C 117°) and 2 Cs at 3.33 and 3.68 Å", "N3": "1 C at 1.16 Å and 3 Cs (2 at 3.26 and 1 at 3.39 Å)"}, "lowest_mixture_of_other_formulas": [{"formula": "CsCON", "space_group": "R3c", "share_of_atoms": 0.5, "formation_energy_eV_per_atom": -1.1, "structure_is_from": "our own calculations"}, {"formula": "N2", "space_group": "Pa-3", "share_of_atoms": 0.25, "formation_energy_eV_per_atom": -0.016, "structure_is_from": "the Materials Project"}, {"formula": "C", "share_of_atoms": 0.25}], "energy_above_that_mixture_meV_per_atom": 528}, "measured": ["Measured at an unlisted temperature: a = 7.816 Å, b = 13.137 Å, c = 5.650 Å and β = 94.38° (Glover et al., Inorganic Chemistry, 2009; COD 4301646). The relaxed volume is 1.3% smaller. In the measured cell, the relaxed fractional coordinates put every atom within 0.15 Å of its measured place.", "Measured: volume 18.08 Å³/atom (296 K, diffraction)."], "notes_on_the_results": {"notes": ["The relaxed crystal is itself among the listed phases, and the Materials Project or the COD lists a sample in its space group.", "No moments survive from a start with parallel spins.", "The band gap is indirect, from the zone-boundary point k = (0.5, 0, 0) to Γ. The least direct gap lies at a point near k = (0.19, 0.06, 0.11). Here k is in the reciprocal axes of the conventional cell."]}, "run_times": {"relaxation_and_ground_state": ["The learned potential PET-MAD, first guess at the structure, which DFT may not use (32 atoms): 17 s on 4 vCPUs (AMD EPYC).", "r²SCAN single point, 2 runs (32 atoms): 13 s (16 k-points, spin-polarised) and 15 s (84 k-points) on 16 vCPUs (AMD EPYC).", "r²SCAN relaxation (32 atoms, 16 k-points, 9 steps): 16 s on 16 vCPUs (AMD EPYC).", "r²SCAN single point with band energies, 2 runs (32 atoms, 16 k-points): 13 s (bands at 30 k-points) and 20 s (bands at 71 k-points) on 16 vCPUs (AMD EPYC).", "Together these used 22 vCPU-minutes."]}}